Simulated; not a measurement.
{"formula": "BaYZn2Ge2", "space_group": "P6_3/mmc", "property": "Bader charges", "method": {"name": "r²SCAN, with Bader's analysis of the density", "program": "our DFT code", "known_error": "In our tests on over 100 crystals, our DFT code's and VASP's mean charges of an element differed by 0.01 e in the median, and by about 0.3 e at most, in perchlorates, where our DFT code's match a calculation with all the electrons."}, "notes": ["A Bader charge is not an oxidation state: in a salt it's usually smaller, and in an alloy it also counts how the atoms share the space.", "Our own script averages the atoms' charges, and gives any maximum of the density on a bond between two like atoms of a non-metal or metalloid to those atoms.", "Electrons between the atoms, as in an electride, count as an atom's unless the density has a maximum there."], "caution": "The crystal's structure or ground state is in some doubt; see the notes after the results.", "structure": {"cell": {"a": 4.26, "c": 18.04}, "sites": [["Ba", "2b", 0, 0, 0.25], ["Y", "2a", 0, 0, 0], ["Zn", "4f", "1/3", "2/3", 0.1061], ["Ge", "4f", "1/3", "2/3", 0.609]], "relaxed_in": "r²SCAN", "starting_structure": "a calculated one, made by putting other elements into a structure from the Materials Project or the Crystallography Open Database and relaxing it with the learned potential PET-OMat"}, "values": {"mean_charges_e": {"Ba": 1.19, "Y": 1.7, "Zn": -0.26, "Ge": -1.18}, "mean_basin_volumes_Å3": {"Ba": 29.1, "Y": 16.5, "Zn": 19.8, "Ge": 28.2}}, "ground_state": {"method": "r²SCAN", "program": "our DFT code", "energy_above_hull_meV_per_atom": 28, "magnetic_order": "ferromagnetic"}, "notes_on_the_results": {"notes": ["The remaining notes are on the crystal's structure and ground state.", "DFT often gives a metal weak moments that the real one lacks, so this one's may not be real."]}, "run_times": {"this_property": ["Our DFT code, r²SCAN single point with Bader charges (12 atoms, 432 k-points, spin-polarised): 31 s on 16 vCPUs (AMD EPYC)."]}}